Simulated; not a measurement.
{"formula": "ScNiRh4Ga2", "space_group": "P4/mmm", "property": "magnetic ground state among collinear orders", "method": {"name": "r²SCAN", "program": "dft", "known_error": "On metals of V to Ni other than oxides and halides in our tests, it told rightly whether a magnet has a net moment or is an antiferromagnet in 82 of 96, made strong magnets' net moments 14% too large on average, and gave moments to 13 of 22 that have no magnetic order. Its competing phases and elements may have used any of our builds. Put on one zero, their energies agreed within 0.13 meV per atom in nine of ten, but about one magnetic run in fifty ended in another state."}, "notes": ["The moments are spins alone, and a site's is that within a sphere whose radius is about 0.4 of its atom's shortest bond.", "Plain r²SCAN's moments in the antiferromagnetic metals that we tested were about right where the measured ones are large, but 1 to 2 μB too high where those are about 2 μB or less. Plain r²SCAN also gives moments, small or large, to many metals that have no magnetic order."], "caution": "Some of these results are doubtful; see the notes after them.", "values": {"magnetic_order": "antiferromagnetic", "kind_of_order_is_decided_in_this_method": true, "net_moment_μB_per_formula_unit": 0.0, "site_moments_μB": {"Ni": [1.1, -1.1], "Rh": [0.26, -0.26]}, "list_of_orders": [{"order": "the ground state's order (spins opposed in none of the Ni–Ni pairs at 4.28 Å and 1/3 at 6.05 Å)", "energy_meV_per_magnetic_atom": -23}, {"order": "parallel spins", "energy_meV_per_magnetic_atom": 0}, {"order": "spins opposed in all of the Ni–Ni pairs at 4.28 Å and 1/3 at 6.05 Å", "energy_meV_per_magnetic_atom": 25}, {"order": "spins opposed in half of the Ni–Ni pairs at 4.28 Å and 2/3 at 6.05 Å", "energy_meV_per_magnetic_atom": 42}]}, "structure": {"cell": {"a": 4.268, "c": 6.082}, "sites": [["Sc", "1a", 0, 0, 0], ["Ni", "1d", 0.5, 0.5, 0.5], ["Rh", "4i", 0, 0.5, 0.2639], ["Ga", "1b", 0, 0, 0.5], ["Ga", "1c", 0.5, 0.5, 0]], "relaxed_in": "r²SCAN", "starting_structure": "a calculated one from the Open Quantum Materials Database"}, "ground_state": {"method": "r²SCAN", "program": "dft", "energy_above_hull_meV_per_atom": 0}, "notes_on_the_results": {"notes": ["By their coarse meshes of k-points, the list's energies can be several meV off.", "Spins are parallel out to 6.04 Å, and opposed in all of the Ni–Ni pairs at 6.08 Å and in all at 7.43 Å. The spins form alternating (001) layers, 6.1 Å apart.", "This is the lowest state found from seven collinear starts. The list's distances and energies, per Ni, are from rougher runs with fewer k-points, on the structure relaxed from parallel spins. With the two compared states relaxed and with the full k-points, this state lies 24 meV per Ni below parallel spins. The list leaves out further states, from +54 up."]}}